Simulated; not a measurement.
{"formula": "Sr2YAlTe5", "space_group": "Cmc2_1", "property": "point defect", "of": {"defect": "Sr vacancy", "site": ["Sr", "4a", 0, 0.1196, 0]}, "method": {"name": "DD-RSH-CAM supercell at one k-point, with the atoms held where r²SCAN+rVV10 left them after a search in PBEsol, and corrected for its size", "program": "VASP 6.6.1, with our DFT code for the band gap and the permittivities, and pydefect 0.10.1 for the correction"}, "notes": ["Charges from +2 to −2 were calculated, in a supercell of 54 atoms whose images lie 11.9 Å apart. There, at one mean-value k-point, away from Γ, VASP relaxed 36 defect structures with PBEsol, and then, with r²SCAN+rVV10, the best at each charge that the defect held. A relaxation stops, often at its first step in the second functional, once it is predicted to gain under 4 meV more in the first or 8 meV in the second, and that gain is counted. One that runs out of steps may have up to 50 meV left. The size correction (after Kumagai and Oba) uses a static permittivity of 13.4 to 14.5 by axis. Of two sites it is on the one that is lowest at a charge of −2, by 0.02 eV in PBEsol. Its other charges were started only there, and on another site its levels may differ.", "At a charge of 0 or above, the vacancy's holes can bond the anions around it in many ways. So further starting structures brought those anions together, or moved one towards the empty site. The most promising new structures, if any, were also relaxed in r²SCAN+rVV10, and count where it finds them clearly lower. A still lower one isn't ruled out.", "The remaining notes are on the crystal's structure and ground state.", "The gap in r²SCAN+rVV10 is typically 20 to 30% too narrow, by our tests.", "With spin–orbit coupling a gap in r²SCAN+rVV10 is usually too narrow, so it needn't be nearer the real one than the gap without."], "caution": "Some of these results are doubtful; see the notes after them.", "values": {"host_band_gap_eV": 2.0, "stable_charges": [2, 0, -2], "further_charges_may_be_stable": true, "transition_levels": [{"charges": "+2/0", "above_valence_band_eV": 0.34, "below_conduction_band_eV": 1.67}, {"charges": "0/-2", "above_valence_band_eV": 0.62, "below_conduction_band_eV": 1.38}]}, "structure": {"cell": {"a": 4.361, "b": 19.802, "c": 13.788}, "sites": [["Sr", "4a", 0, 0.1196, 0], ["Sr", "4a", 0, 0.1237, 0.3566], ["Y", "4a", 0, 0.2044, 0.6563], ["Al", "4a", 0, 0.4393, 0.255], ["Te", "4a", 0, 0.0429, 0.6451], ["Te", "4a", 0, 0.2945, 0.0046], ["Te", "4a", 0, 0.3124, 0.3172], ["Te", "4a", 0, 0.3554, 0.6767], ["Te", "4a", 0, 0.5014, 0.4177]], "relaxed_in": "r²SCAN+rVV10", "starting_structure": "a calculated one from the Alexandria database"}, "ground_state": {"method": "r²SCAN+rVV10", "program": "our DFT code", "energy_above_hull_meV_per_atom": 9, "magnetic_order": "none"}, "notes_on_the_results": {"notes": ["VASP then ran DD-RSH-CAM on five of the defect's structures and on the perfect cell, with the atoms held. Those are the states that were stable in r²SCAN or might become so, and the hybrid hasn't tested any other charge. The valence-band top is the perfect cell's highest level, moved by r²SCAN's step from its k-point to the true top, and the gap of 2.0 eV is DD-RSH-CAM's by our DFT code. These values leave out spin–orbit coupling, which narrows the ground state's gap by 0.24 eV. DD-RSH-CAM's share of exact exchange falls from 100% at short range to 14% at long range, which is the inverse of the crystal's electronic permittivity, and is half way between at 0.4 Å.", "As the Fermi level rises through the gap, the defect's charge goes from +2 to 0, then −2. (+2/0) lies 0.34 eV above the valence-band top and 1.67 eV below the conduction-band bottom. It takes more than one electron at once, and there the charge +1 lies at most 0.34 eV higher (which is what a free hole adds to the charge of 0), so the size of any negative U isn't known. (0/−2) lies 0.62 eV above the valence-band top and 1.38 eV below the conduction-band bottom. It takes more than one electron at once, but there the charge −1 lies 0.05 eV higher, so near that a negative U isn't shown.", "Counting from the valence-band top, the study from r²SCAN+rVV10's energies, in HSE06's gap of 1.8 eV, has (+2/0) at 0.18 eV; (0/−1) unsettled at 0.24 eV; (−1/−2) at 0.62 eV. That puts (+2/0) 1.59 eV and (−1/−2) 1.14 eV below HSE06's conduction-band bottom. That study's energy at a charge of −1 isn't plain r²SCAN's, whose self-interaction tends to spread a carrier. The trapped hole's energy is taken from its orbital, as calculated in the same structure without that carrier.", "At a charge of −2, its 8 nearest Te (at first 3.31 to 3.79 Å away) move about 0.05 Å outwards. At a charge of 0, its 8 nearest Te (at first 3.31 to 3.79 Å away) move by up to 0.2 Å outwards and 0.5 Å inwards, and two Te have formed a bond of 2.84 Å. At a charge of +2, one Te atom nearby moves 2.7 Å, into the empty site, and then has 3 Te at 2.82 to 3.37 Å.", "With self-interaction taken out, the study in r²SCAN traps a hole 0.62 eV from the valence-band top, at a charge of −1. Methods can differ by half an eV or more on such a carrier, even on one structure.", "At a charge of +2 it has in effect become Te on Sr's site beside a vacancy of Te. No barrier to that change was calculated, so a plain vacancy may persist, with other levels. Only the nearest neighbours are listed, so longer bonds may be left out."], "on_the_method": {"known_error": "This sort of defect wasn't checked systematically, but donors' levels deeper than 0.1 eV were 0.4 eV from measured ones on average, and anion vacancies' 0.2 eV."}}, "run_times": {"this_property": ["Our DFT code, r²SCAN DFPT permittivity and Born charges with their ground state (18 atoms, 24 k-points, 162-point k-mesh for the density and further k-points of its own for the field's response): 5.2 min on 16 vCPUs (Intel Xeon).", "Our DFT code, RPA@r²SCAN dielectric matrix at one q-point with its ground state (18 atoms, 3 k-points, 2,484 empty bands, 100 eV screening cutoff): 5.6 min on 16 vCPUs (Intel Xeon).", "Our DFT code, DD-RSH-CAM single point (18 atoms, 24 k-points): 3.0 min on 32 vCPUs (Intel Xeon).", "Our DFT code, r²SCAN single point, 2 runs (18 atoms): 27 s (20 k-points) and 69 s (80 k-points) on 4 vCPUs (AMD EPYC).", "Our DFT code, r²SCAN single point with band energies (18 atoms, 20 k-points, bands at 54 k-points): 29 s on 16 vCPUs (AMD EPYC).", "Our DFT code, r²SCAN single point with band energies, 3 runs (18 atoms): from 31 s (20 k-points, bands at 10 k-points) to 64 s (60 k-points, bands at 4 k-points) on 4 vCPUs, summing to 2.1 min.", "Our DFT code, HSE06 single point (18 atoms, 24 k-points): 4.6 min on 32 vCPUs (Intel Xeon).", "Our DFT code, r²SCAN DFPT Γ-point phonons, permittivity and Born charges with their ground state (18 atoms, 24 k-points, 162-point k-mesh for the density and further k-points of its own for the field's response): 4.7 min on 16 vCPUs (Intel Xeon).", "pydefect, finite-size charge corrections, 35 runs: 2 to 3 s each on 4 vCPUs, summing to 82 s.", "Its runs, timed or not, include those on the perfect crystal, and the semilocal search for the defect's structures."]}}